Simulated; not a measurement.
{"formula": "K2CdBr3Cl", "space_group": "Immm", "property": "refractive index and optical absorption", "method": {"name": "r²SCAN+rVV10 by independent particles, moved to HSE06's gap, without excitons, local fields, phonons or spin–orbit coupling", "program": "dft", "known_error": "In our tests on 54 crystals with direct gaps over 1.2 eV, it missed the refractive index measured below the gap by 3% on average, while Abbe numbers were about a quarter too high, and absorption near the edge was often only half the measured."}, "notes": ["The onsets share the error of HSE06's gap. In our tests on 31 oxides and halides of Zn, Cd, Ga, In, Ge, Sn or Sb, HSE06's gap was nearly always narrower than the measured one, by 0.55 eV on average.", "The remaining notes are on the crystal's structure and ground state.", "The gap of a halide in r²SCAN+rVV10 is typically 25 to 35% too narrow, by our tests."], "structure": {"cell": {"a": 5.177, "b": 5.404, "c": 16.321}, "sites": [["K", "4i", 0, 0, 0.364], ["Cd", "2a", 0, 0, 0], ["Br", "2d", 0.5, 0, 0.5], ["Br", "4i", 0, 0, 0.1674], ["Cl", "2b", 0, 0.5, 0.5]], "relaxed_in": "r²SCAN+rVV10", "starting_structure": "a calculated one from the Alexandria database"}, "values": {"refractive_index_at_long_wavelengths": 1.73, "electronic_permittivity": 3.01, "refractive_index_at_589_nm": 1.77, "refractive_index_at_589_nm_by_polarisation": {"along a": 1.75, "along b": 1.78, "along c": 1.78}, "birefringence_at_long_wavelengths": 0.03, "birefringence_at_589_nm": 0.036, "abbe_number": 28, "onset_of_direct_absorption_at_1_per_μm_eV": 4.14, "onset_above_band_gap_eV": 0.33, "onset_of_direct_absorption_at_10_per_μm_eV": 4.95, "direct_absorption_at_589_nm_per_μm": 0, "efficiency_of_an_ideal_solar_cell_0.5_μm_thick_by_direct_absorption_percent": 0.0}, "ground_state": {"method": "r²SCAN+rVV10", "program": "dft", "energy_above_hull_meV_per_atom": 48, "magnetic_order": "none"}, "notes_on_the_results": {"notes": ["Every transition is moved up by 0.64 eV, which makes the least direct gap 4.08 eV, as in HSE06. The band gap in HSE06 is 3.82 eV, and without phonons nothing is absorbed between the two.", "The transition across r²SCAN+rVV10's least direct gap, at Γ, is allowed: its Kane energy 2|p|²/m is 1.37 eV, as a mean over polarisations (1.6 along a, 2.5 along b and 0.00 along c). That is summed over the 2 transitions within about 0.03 eV of the lowest.", "Some polarisation reaches 1 per μm at 4.11 eV, and at 4.33 eV all of them do, a spread of 0.22 eV. By axis, it is first reached at 4.13 eV along a, 4.11 eV along b and 4.33 eV along c.", "Up to 11 eV, the mean ε₂, smoothed by 0.1 eV, has 5 peaks, of which the lowest in energy and the most prominent are 1.3 at 5.3 eV, 3.9 at 7.5 eV, 4.2 at 9.2 eV and 4.0 at 9.9 eV."]}, "run_times": {"this_property": ["HSE06 single point with band energies (7 atoms, 32 k-points, bands at 4 k-points): 14 s on 16 vCPUs (Intel Xeon).", "r²SCAN+rVV10 single point with independent-particle optics (7 atoms, 72 k-points, 73 bands, k·p interpolation between the k-points): 65 s on 4 vCPUs (Intel Xeon).", "r²SCAN+rVV10 single point with independent-particle optics (7 atoms, 72 k-points, 1 k-point for the optics, 17 empty bands): 36 s on 4 vCPUs (Intel Xeon).", "Together these used 10 vCPU-minutes."]}}